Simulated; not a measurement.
{"series": "surface segregation, as the dopant changes (crystal: Si; face: (001)-2×1; cover: none; strain: strained by +1.5% in its plane)", "what_changes": "the dopant", "about": "These values are gathered from the members' own records, and the series may have further members that aren't given here. A pair of members is compared in the methods that have both. The methods disagree on it if two put it in opposite orders, each by more than any stated margin, and it's otherwise too close to tell if one is within that margin. Signs are counted likewise. A percentage is null where the mean size is within the margin. Agreement between methods doesn't show that they're right.", "quantities": [{"quantity": "the segregation energy from a deep layer to the lowest site in the outermost layer of the atoms that it replaces, with any cover left in place, in eV", "methods_and_checks": ["Plane-wave PAW DFT on slabs in the DFT code, with no zero-point terms. The structures were relaxed with r²SCAN+rVV10, and any other method is a single point on those. This sort of step missed our check against measurements. Against 6 measured segregation enthalpies on Si(001) and Ge(001), r²SCAN+rVV10 was off by 0.29 eV on average (53% of their mean size), and too low in 4. On the same structures the error was 0.30 eV (53%) in HSE06-D3(BJ), 0.26 eV (47%) in rev-vdW-DF2, 0.28 eV (51%) in RPBE. Of 9 differences over 0.3 eV between those cases, r²SCAN+rVV10 had the right sign in 8, and was off by 0.39 eV (72%) on average. The references are all one laboratory's, from growth that may not have reached equilibrium, and no compound was checked. RPBE has no dispersion term, so can put a state that dispersion binds, as it does a large adsorbed molecule, far too high. The methods' agreement is therefore also counted without it. "], "members": [{"member": "Al", "note": "Its own record lists a doubt. In one of its states a bare dimer is flat, and the methods disagree on what that costs. The program warned of one of its states in HSE06-D3(BJ).", "r²SCAN+rVV10": -1.33, "HSE06-D3(BJ)": -1.44, "rev-vdW-DF2": -1.08, "RPBE": -1.11}, {"member": "Bi", "note": "Its own record lists a doubt. On a finer k-mesh, r²SCAN+rVV10 gives -2.05 eV. Its deep reference's carrier lies at the surface, so the value depends on that depth. The program warned of one of its states in HSE06-D3(BJ).", "r²SCAN+rVV10": -2.14, "HSE06-D3(BJ)": -2.01, "rev-vdW-DF2": -2.01, "RPBE": -2.07}, {"member": "Ga", "note": "Its own record lists a doubt. In one of its states a bare dimer is flat, and the methods disagree on what that costs. The program warned of one of its states in HSE06-D3(BJ).", "r²SCAN+rVV10": -1.26, "HSE06-D3(BJ)": -1.4, "rev-vdW-DF2": -1.08, "RPBE": -1.15}, {"member": "Ge", "r²SCAN+rVV10": -0.32, "HSE06-D3(BJ)": -0.31, "rev-vdW-DF2": -0.39, "RPBE": -0.41}, {"member": "In", "note": "Its own record lists a doubt. In one of its states a bare dimer is flat, and the methods disagree on what that costs. The program warned of one of its states in HSE06-D3(BJ).", "r²SCAN+rVV10": -1.71, "HSE06-D3(BJ)": -1.75, "rev-vdW-DF2": -1.54, "RPBE": -1.63}, {"member": "N", "note": "Its own record lists a doubt.", "r²SCAN+rVV10": -2.49, "HSE06-D3(BJ)": -2.34, "rev-vdW-DF2": -2.25, "RPBE": -2.24}, {"member": "Pb", "r²SCAN+rVV10": -1.66, "HSE06-D3(BJ)": -1.54, "rev-vdW-DF2": -1.73, "RPBE": -1.82}, {"member": "S", "note": "Its own record lists a doubt. Its deep reference's carrier lies at the surface, so the value depends on that depth. The program warned of one of its states in HSE06-D3(BJ).", "r²SCAN+rVV10": -2.98, "HSE06-D3(BJ)": -3.18, "rev-vdW-DF2": -2.75, "RPBE": -2.83}, {"member": "Sb", "note": "Its own record lists a doubt. On a finer k-mesh, r²SCAN+rVV10 gives -1.5 eV. Its deep reference's carrier lies at the surface, so the value depends on that depth. The program warned of one of its states in HSE06-D3(BJ).", "r²SCAN+rVV10": -1.59, "HSE06-D3(BJ)": -1.47, "rev-vdW-DF2": -1.48, "RPBE": -1.51}, {"member": "Sn", "r²SCAN+rVV10": -0.9, "HSE06-D3(BJ)": -0.83, "rev-vdW-DF2": -1.0, "RPBE": -1.02}, {"member": "Te", "note": "Its own record lists a doubt. On a finer k-mesh, r²SCAN+rVV10 gives -3.1 eV. The program warned of one of its states in HSE06-D3(BJ).", "r²SCAN+rVV10": -3.23, "HSE06-D3(BJ)": -3.31, "rev-vdW-DF2": -3.04, "RPBE": -3.13}], "agreement": {"margin": 0.03, "all methods but RPBE": {"on_each_member's_sign": {"agree": 11, "disagree": 0}, "on_each_pair's_order": {"agree": 52, "disagree": 1, "too_close_to_tell": 2}}, "all methods": {"on_each_member's_sign": {"agree": 11, "disagree": 0}, "on_each_pair's_order": {"agree": 52, "disagree": 2, "too_close_to_tell": 1}}, "HSE06-D3(BJ) against r²SCAN+rVV10": {"on_each_member's_sign": {"agree": 11, "disagree": 0}, "on_each_pair's_order": {"agree": 54, "disagree": 0, "too_close_to_tell": 1}, "mean_difference": 0.00273, "mean_absolute_difference_as_percent_of_the_mean_size": 6.0, "mean_absolute_difference_in_changes_between_members_as_percent_of_their_mean_size": 14.2}, "rev-vdW-DF2 against r²SCAN+rVV10": {"on_each_member's_sign": {"agree": 11, "disagree": 0}, "on_each_pair's_order": {"agree": 53, "disagree": 1, "too_close_to_tell": 1}, "mean_difference": 0.115, "mean_absolute_difference_as_percent_of_the_mean_size": 8.9, "mean_absolute_difference_in_changes_between_members_as_percent_of_their_mean_size": 14.5}, "RPBE against r²SCAN+rVV10": {"on_each_member's_sign": {"agree": 11, "disagree": 0}, "on_each_pair's_order": {"agree": 53, "disagree": 2}, "mean_difference": 0.0627, "mean_absolute_difference_as_percent_of_the_mean_size": 7.3, "mean_absolute_difference_in_changes_between_members_as_percent_of_their_mean_size": 14.9}}}, {"quantity": "the segregation energy from a deep layer to the lowest site in the second outermost layer of the atoms that it replaces, with any cover left in place, in eV", "methods_and_checks": ["Plane-wave PAW DFT on slabs in the DFT code, with no zero-point terms. The structures were relaxed with r²SCAN+rVV10, and any other method is a single point on those. This sort of step missed our check against measurements. Against 6 measured segregation enthalpies on Si(001) and Ge(001), r²SCAN+rVV10 was off by 0.29 eV on average (53% of their mean size), and too low in 4. On the same structures the error was 0.30 eV (53%) in HSE06-D3(BJ), 0.26 eV (47%) in rev-vdW-DF2, 0.28 eV (51%) in RPBE. Of 9 differences over 0.3 eV between those cases, r²SCAN+rVV10 had the right sign in 8, and was off by 0.39 eV (72%) on average. The references are all one laboratory's, from growth that may not have reached equilibrium, and no compound was checked. RPBE has no dispersion term, so can put a state that dispersion binds, as it does a large adsorbed molecule, far too high. The methods' agreement is therefore also counted without it. "], "members": [{"member": "Al", "note": "Its own record lists a doubt. In one of its states a bare dimer is flat, and the methods disagree on what that costs. The program warned of one of its states in HSE06-D3(BJ).", "r²SCAN+rVV10": -0.77, "HSE06-D3(BJ)": -0.89, "rev-vdW-DF2": -0.59, "RPBE": -0.62}, {"member": "Bi", "note": "Its own record lists a doubt. On a finer k-mesh, r²SCAN+rVV10 gives -0.58 eV. Its deep reference's carrier lies at the surface, so the value depends on that depth. The program warned of one of its states in HSE06-D3(BJ).", "r²SCAN+rVV10": -0.61, "HSE06-D3(BJ)": -0.56, "rev-vdW-DF2": -0.65, "RPBE": -0.66}, {"member": "Ga", "note": "Its own record lists a doubt. In one of its states a bare dimer is flat, and the methods disagree on what that costs. The program warned of one of its states in HSE06-D3(BJ).", "r²SCAN+rVV10": -0.69, "HSE06-D3(BJ)": -0.84, "rev-vdW-DF2": -0.57, "RPBE": -0.58}, {"member": "Ge", "r²SCAN+rVV10": -0.01, "HSE06-D3(BJ)": -0.02, "rev-vdW-DF2": -0.05, "RPBE": -0.04}, {"member": "In", "note": "Its own record lists a doubt. In one of its states a bare dimer is flat, and the methods disagree on what that costs. The program warned of one of its states in HSE06-D3(BJ).", "r²SCAN+rVV10": -0.99, "HSE06-D3(BJ)": -1.01, "rev-vdW-DF2": -0.89, "RPBE": -0.96}, {"member": "N", "note": "Its own record lists a doubt.", "r²SCAN+rVV10": -1.0, "HSE06-D3(BJ)": -0.89, "rev-vdW-DF2": -1.01, "RPBE": -1.02}, {"member": "Pb", "r²SCAN+rVV10": -0.46, "HSE06-D3(BJ)": -0.38, "rev-vdW-DF2": -0.54, "RPBE": -0.55}, {"member": "S", "note": "Its own record lists a doubt. Its deep reference's carrier lies at the surface, so the value depends on that depth. The program warned of one of its states in HSE06-D3(BJ).", "r²SCAN+rVV10": -1.12, "HSE06-D3(BJ)": -1.26, "rev-vdW-DF2": -1.07, "RPBE": -1.12}, {"member": "Sb", "note": "Its own record lists a doubt. On a finer k-mesh, r²SCAN+rVV10 gives -0.41 eV. Its deep reference's carrier lies at the surface, so the value depends on that depth. The program warned of one of its states in HSE06-D3(BJ).", "r²SCAN+rVV10": -0.44, "HSE06-D3(BJ)": -0.43, "rev-vdW-DF2": -0.46, "RPBE": -0.46}, {"member": "Sn", "r²SCAN+rVV10": -0.29, "HSE06-D3(BJ)": -0.25, "rev-vdW-DF2": -0.33, "RPBE": -0.32}, {"member": "Te", "note": "Its own record lists a doubt. On a finer k-mesh, r²SCAN+rVV10 gives -1.16 eV. The program warned of one of its states in HSE06-D3(BJ).", "r²SCAN+rVV10": -1.28, "HSE06-D3(BJ)": -1.4, "rev-vdW-DF2": -1.08, "RPBE": -1.15}], "agreement": {"margin": 0.03, "all methods but RPBE": {"on_each_member's_sign": {"agree": 10, "disagree": 0, "too_close_to_tell": 1}, "on_each_pair's_order": {"agree": 47, "disagree": 4, "too_close_to_tell": 4}}, "all methods": {"on_each_member's_sign": {"agree": 10, "disagree": 0, "too_close_to_tell": 1}, "on_each_pair's_order": {"agree": 47, "disagree": 4, "too_close_to_tell": 4}}, "HSE06-D3(BJ) against r²SCAN+rVV10": {"on_each_member's_sign": {"agree": 10, "disagree": 0, "too_close_to_tell": 1}, "on_each_pair's_order": {"agree": 52, "disagree": 0, "too_close_to_tell": 3}, "mean_difference": -0.0245, "mean_absolute_difference_as_percent_of_the_mean_size": 11.1, "mean_absolute_difference_in_changes_between_members_as_percent_of_their_mean_size": 24.2}, "rev-vdW-DF2 against r²SCAN+rVV10": {"on_each_member's_sign": {"agree": 10, "disagree": 0, "too_close_to_tell": 1}, "on_each_pair's_order": {"agree": 48, "disagree": 2, "too_close_to_tell": 5}, "mean_difference": 0.0382, "mean_absolute_difference_as_percent_of_the_mean_size": 11.5, "mean_absolute_difference_in_changes_between_members_as_percent_of_their_mean_size": 24.7}, "RPBE against r²SCAN+rVV10": {"on_each_member's_sign": {"agree": 10, "disagree": 0, "too_close_to_tell": 1}, "on_each_pair's_order": {"agree": 49, "disagree": 2, "too_close_to_tell": 4}, "mean_difference": 0.0164, "mean_absolute_difference_as_percent_of_the_mean_size": 8.6, "mean_absolute_difference_in_changes_between_members_as_percent_of_their_mean_size": 19.7}}}]}